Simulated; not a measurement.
{"formula": "Dy4FeGa12", "space_group": "Im-3m", "property": "optical response and colour of a metal", "method": {"name": "r²SCAN", "program": "our DFT code", "known_error": "In our tests on 21 metals, its reflectance near 633 nm missed the measured one by 4 percentage points in the median, but by 19 to 28 in copper, TiN and AuAl₂, and in an earlier test by 38 in VN."}, "notes": ["The spectrum is that of independent particles, without local fields or spin–orbit coupling. The free electrons' damping isn't calculated, but taken as 0.1 eV. The transitions between bands are smeared by 0.1 eV, and their lifetimes, which would smooth peaks and dips, are left out.", "A reflectance is a flat surface's at normal incidence, and the colour is that of its mirror reflection in daylight. They and ε are means over polarisations. The film is free-standing and has that mean ε, and the sunlight is AM1.5G. The sphere is far smaller than the wavelength, and a value for a range is a mean over photon energy.", "These are the figures of the magnetic order that is given, and can change much with that order. The plasma energy and colour can be far off if the moments are false. The 4f electrons of Dy are held in the core, so every transition from or to them is missing.", "The lowest plasmon is taken as the first energy at which ε₁ rises through zero with an ε₂ under 2, or under 5 if that zero is sharp. The strongest peak of energy loss can lie far higher. Over 8 eV ε₁ often grazes zero, so the plasmon can be many eV wide, and another zero could have counted. Its energy hasn't been tested against measurement.", "The remaining notes are on the crystal's structure and ground state.", "Dy is calculated as trivalent, with its 4f electrons held in the core, so their moment and levels are left out. Its PAW file is pslibrary's, regenerated with an added f projector that was set by agreement with VASP.", "r²SCAN puts the magnetic metals Cr, Fe and Co too low in energy beside many of their compounds, so one that has been made can seem unstable, most of all where that element is among its competing phases.", "r²SCAN can give a metal moments that are too large, or that the real one lacks, and can choose the wrong order."], "values": {"unscreened_plasma_energy_of_free_electrons_eV": 4.08, "lowest_plasmon_eV": 14.52, "interband_onset_eV": null, "reflectance_percent": {"450 nm": 64, "550 nm": 62, "633 nm": 61, "650 nm": 61}, "permittivity_at_633_nm": {"ε1": -4.2, "ε2": 27}, "interband_ε2": {"0.5 eV": 105, "0.75 eV": 56, "1 eV": 51, "1.25 eV": 42, "1.5 eV": 36, "2 eV": 27, "3 eV": 17, "5 eV": 7.6}, "plasmonic_quality_−ε1/ε2_at_633_nm": 0.16, "colour_CIELAB": {"L*": 83, "a*": 0, "b*": -1, "C*": 1}, "sunlight_absorbed_by_an_opaque_piece_percent": 34, "daylight_through_a_10_nm_film_percent": 16, "absorption_of_a_small_sphere_in_water_um2_per_um3": {"400 to 700 nm": 11, "700 to 1350 nm": 3.7}, "mean_interband_ε2_from_800_to_2500_nm": 53}, "structure": {"cell": {"a": 8.526}, "sites": [["Dy", "8c", 0.25, 0.25, 0.25], ["Fe", "2a", 0, 0, 0], ["Ga", "12d", 0.25, 0, 0.5], ["Ga", "12e", 0.2895, 0, 0]], "relaxed_in": "r²SCAN", "starting_structure": "a measured one from the Crystallography Open Database"}, "ground_state": {"method": "r²SCAN", "program": "our DFT code", "energy_above_hull_meV_per_atom": 5, "magnetic_order_without_4f_moments": "ferromagnetic"}, "notes_on_the_results": {"notes": ["With the transitions between bands, the lowest plasmon lies at 14.52 eV, where the mean ε₁ rises through zero and ε₂, with the free electrons' part, is 0.17.", "The mean ε₂ of the transitions between bands is already over 1 at 0.3 eV, the lowest energy that is looked at, so no onset is given. A clear window, in which it stays under 1 just above the plasmon, is looked for only where the plasmon lies under 5 eV.", "The absorption of a small sphere of it in water has no strong, clear peak between 0.5 and 5 eV, but rises to 69 μm² per μm³ by 5 eV. The sphere's plasmon needs ε₁ near −3.5 and a small ε₂."]}, "run_times": {"this_property": ["Our DFT code, r²SCAN single point with independent-particle optics (17 atoms, 256 k-points, 116 empty bands, k·p interpolation between the k-points, spin-polarised): 22 min on 16 vCPUs (AMD EPYC)."]}}